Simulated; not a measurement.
{"formula": "CrAl5", "space_group": "R-3c", "property": "relaxed structure and formation energy", "method": {"name": "r²SCAN", "program": "dft", "known_error": "On magnetic metals in our tests, it missed measured formation enthalpies by 0.08 eV per atom and volumes by 2% on average. Its competing phases and elements may have used any of our builds. Put on one zero, their energies agreed within 0.13 meV per atom in nine of ten, but about one magnetic run in fifty ended in another state."}, "notes": ["A learned potential took the relaxation's first steps, and DFT finished it. No distortion of lower symmetry was looked for, except any that an order of spins or orbitals brings, so the crystal may be unstable against one.", "The hull is built from a list of measured and predicted phases of these elements, in the same method. Most of those were relaxed by a learned potential and then loosely by DFT, which in a few left the potential's cell as it was.", "In our tests the cohesive energies of 22 transition metals missed by 0.4 eV per atom on average, and a compound carries its elements' errors in proportion.", "The states at the Fermi level are averaged over about 0.1 eV.", "A label such as Al1 counts that element's sites, in the structure's order.", "The formation energy is relative to antiferromagnetic bcc Cr and fcc Al.", "r²SCAN puts the magnetic metals Cr, Fe and Co too low in energy beside many of their compounds, so one that has been made can seem unstable, most of all where that element is among its competing phases. In our tests, the formation energies of CoSb, Co₂P, Zr₂Co, HfCo₂, FeGe, FeSi and Cr₃Si lay about 0.1 to 0.2 eV per atom above measured ones, but those of Pt's alloys with Cr or Fe (CrPt₃, FePt, FePt₃ and Fe₃Pt) lay about as far below.", "r²SCAN can give a metal moments that are too large, or that the real one lacks, and can choose the wrong order."], "values": {"formation_energy_eV_per_atom": -0.084, "energy_above_hull_meV_per_atom": 50, "cohesive_energy_eV_per_atom": 3.66, "band_gap_eV": 0.0, "states_at_fermi_level_per_eV_per_atom": 0.32, "unenhanced_sommerfeld_coefficient_mJ_per_K2_per_mol_of_atoms": 0.76, "density_g_per_cm3": 3.5, "volume_Å3_per_atom": 14.76, "magnetic_order": "antiferromagnetic", "kind_of_order_is_decided_in_this_method": true, "net_moment_μB_per_formula_unit": 0.0, "dimensions_of_bonding": 3, "is_polar": false, "nearest_neighbours_Å": {"Cr–Al": 2.7, "Al–Al": 2.71}, "neighbours": {"Cr": "12 Al (6 at 2.70 and 6 at 2.79 Å) [cuboctahedron]", "Al1": "9 Al (3 at 2.71, 3 at 2.74 and 3 at 2.79 Å) and 3 Cr at 2.79 Å [cuboctahedron]", "Al2": "2 Cr at 2.70 Å and 10 Al at 2.71 to 2.88 Å [anticuboctahedron]"}, "lowest_mixture_of_other_formulas": [{"formula": "CrAl3", "space_group": "I4/mmm", "share_of_atoms": 0.667, "formation_energy_eV_per_atom": -0.201, "structure_is_from": "the Materials Project"}, {"formula": "Al", "share_of_atoms": 0.333}], "energy_above_that_mixture_meV_per_atom": 50}, "structure": {"cell": {"a": 4.834, "c": 26.26}, "sites": [["Cr", "6b", 0, 0, 0], ["Al", "12c", 0, 0, 0.1684], ["Al", "18e", 0.3435, 0, 0.25]], "relaxed_in": "r²SCAN", "before_relaxation": {"source": "a guess, made by putting other elements into another crystal's structure, and relaxing or resizing it with learned potentials", "space_group": "R-3c", "cell": {"a": 4.829, "c": 25.925}, "sites": [["Cr", "6b", 0, 0, 0], ["Al", "12c", 0, 0, 0.1686], ["Al", "18e", 0.3449, 0, 0.25]]}}, "notes_on_the_results": {"notes": ["Another structure of this formula, one built by analogy with a form of WAl₅, in space group P6_322, lies 4 meV per atom below the crystal, which counts as a tie, and has nearly the same volume.", "The relaxed crystal is itself among the listed phases, one built by analogy with a form of MoAl₅."]}, "run_times": {"relaxation_and_ground_state": ["The learned potential PET-OMat, first guess at the structure, which DFT may not use (12 atoms): 7 s on 4 vCPUs (Intel Xeon).", "r²SCAN single point, 5 runs (12 atoms): from 6 s (50 k-points, spin-polarised) to 8 s (256 k-points, spin-polarised, light settings) on 4 vCPUs (AMD EPYC), summing to 36 s.", "r²SCAN single point, 13 runs (spin-polarised): from 6 s (12 atoms, 256 k-points, light settings) to 15 s (24 atoms, 128 k-points, light settings) on 16 vCPUs (AMD EPYC), summing to 2.1 min.", "r²SCAN relaxation, 4 runs (12 atoms, spin-polarised): from 12 s (256 k-points, 5 steps) to 15 s (242 k-points, 6 steps) on 16 vCPUs (AMD EPYC), summing to 52 s.", "r²SCAN single point with band energies (12 atoms, 500 k-points, bands at 246 k-points, spin-polarised): 15 s on 16 vCPUs (AMD EPYC).", "Together these used 54 vCPU-minutes."]}}